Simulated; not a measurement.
{"formula": "Cu2HgSiS4", "space_group": "Pmn2_1", "property": "point defect", "of": {"defect": "F on S's site", "site": ["S", "4b", 0.2228, 0.8407, 0.1362]}, "method": {"name": "r²SCAN supercell at one k-point, searched from several starting structures in PBEsol, corrected for its size, and set against HSE06's band edges", "program": "VASP 6.6.1, with our DFT code for the band edges and the permittivity, and pydefect 0.10.1 for the correction", "known_error": "Twenty donors' levels were 0.15 eV from measured ones on average, but the seven deeper than 0.1 eV were 0.4 off and the worst 1.4; formation energies were 0.5 eV off for Schottky and Frenkel pairs, nearly all in halides, and a like calculation of neutral oxygen vacancies was 0.8 eV off."}, "notes": ["F₂ is taken as no richer than at 1000 K and 1 bar, and all else is at 0 K.", "Only the nearest neighbours are listed, so longer bonds may be left out.", "The remaining notes are on the crystal's structure and ground state.", "r²SCAN puts Cu's and Ag's filled d levels too high, so such a compound's gap is typically 0.6 to 1.1 eV too narrow, and can close."], "values": {"host_band_gap_eV": 1.64, "stable_charges": [1, -1], "transition_levels": [{"charges": "+1/-1", "above_valence_band_eV": 1.42, "below_conduction_band_eV": 0.22}], "formation_energy_with_fermi_level_at_valence_band_top_eV": {"+1": 0.37, "-1": 3.2}, "formation_energy_with_fermi_level_in_mid_gap_eV": 1.19, "growth_for_these_energies": {"favours_the_defect": "most", "chemical_potentials_from_elements_at_0_K_eV": {"F": -3.88, "S": -0.48}, "in_equilibrium_with": ["elemental Hg", "solid Cu₃SiS₄ from Alexandria", "solid SiF₄ from the Materials Project"]}}, "structure": {"cell": {"a": 7.609, "b": 6.447, "c": 6.266}, "sites": [["Cu", "4b", 0.2489, 0.1734, 0], ["Hg", "2a", 0, 0.3478, 0.4948], ["Si", "2a", 0, 0.6813, 0.0055], ["S", "2a", 0, 0.3576, 0.0893], ["S", "2a", 0, 0.7116, 0.6647], ["S", "4b", 0.2228, 0.8407, 0.1362]], "relaxed_in": "r²SCAN", "starting_structure": "a calculated one from the Materials Project"}, "ground_state": {"method": "r²SCAN", "program": "our DFT code", "energy_above_hull_meV_per_atom": 0, "magnetic_order": "none"}, "notes_on_the_results": {"notes": ["Charges from +1 to −1 were calculated, in a supercell of 64 atoms whose images lie 11.8 Å apart. There, at one mean-value k-point, away from Γ, VASP relaxed eleven defect structures with PBEsol, and then, with r²SCAN, the best at each charge that the defect held. A relaxation stops, often at its first step in the second functional, once it is predicted to gain under 4 meV more in the first or 8 meV in the second, and that gain is counted. One that runs out of steps may have up to 50 meV left. The size correction (after Kumagai and Oba) uses a static permittivity of 10.2 to 15.0 by axis. Of three sites it is on the one that is lowest at a charge of +1, by 0.15 and 0.31 eV in PBEsol. Its other charges were started only there, and on another site its levels may differ.", "Aligned by the mean electrostatic potential, HSE06's valence-band top lies 0.72 eV below r²SCAN's, and its conduction-band bottom 0.17 eV above r²SCAN's, whose gap is 0.75 eV with the supercell's settings. These values leave out spin–orbit coupling, which hardly changes the ground state's gap. Unless it is said below, a deep level stays put while those edges move, so its depth changes by that edge's shift.", "The level (+1/−1) takes more than one electron at once (negative U), and there the charge 0 lies 0.20 eV higher by a hydrogen-like estimate.", "At a charge of +1, it has 1 Si at 1.62 Å, where S had 1 Si at 2.15 Å, 2 Cu at 2.30 Å and 1 Hg at 2.59 Å, and lies 0.6 Å off the site. At a charge of −1, it has 1 Si at 1.69 Å and 1 Hg at 2.79 Å, where S had 1 Si at 2.15 Å, 2 Cu at 2.30 Å and 1 Hg at 2.59 Å, and lies 1.1 Å off the site, and one Hg atom has moved 1.0 Å towards the defect's site."]}, "run_times": {"this_property": ["Our DFT code, r²SCAN single point (16 atoms, 36 k-points): 13 s on 4 vCPUs (AMD EPYC).", "Our DFT code, HSE06 single point with band energies (16 atoms, 54 k-points, bands at 2 k-points): 2.4 min on 16 vCPUs (AMD EPYC).", "Our DFT code, r²SCAN single point with band energies (16 atoms, 64 k-points, bands at 4 k-points): 13 s on 4 vCPUs (AMD EPYC).", "Our DFT code, r²SCAN DFPT Γ-point phonons, permittivity and Born charges with their ground state (16 atoms, 120 k-points, 504-point k-mesh for the density and further k-points of its own for the field's response): 3.1 min on 16 vCPUs (AMD EPYC).", "pydefect, finite-size charge corrections, 11 runs: 2 to 3 s each on 4 vCPUs (Intel Xeon), summing to 23 s.", "Its runs, timed or not, include those on the perfect crystal, and any on an element, but not those behind its hull of competing phases."]}}